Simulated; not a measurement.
{"formula": "LiMgVO4", "space_group": "Cmcm", "property": "relaxed structure and ground state", "method": {"name": "PBEsol", "program": "dft", "in_general": "The crystal is relaxed with density functional theory in a plane-wave PAW code, using PBEsol, a GGA functional, with spin. DFT starts from a learned potential's guess (PET-MAD or PET-OMat) where that lies near the starting structure, and from the starting structure too where the guess goes far. A few collinear magnetic orders are tried wherever a moment survives, and the relaxation keeps the starting symmetry unless such an order lowers it. All this is at 0 K, for perfectly ordered crystals, without zero-point energy, spin–orbit coupling, a Hubbard U or long-range dispersion forces."}, "structure": {"cell": {"a": 5.616, "b": 8.573, "c": 6.226}, "sites": [["Li", "4c", 0, 0.3376, 0.25], ["Mg", "4a", 0, 0, 0], ["V", "4c", 0, 0.6453, 0.25], ["O", "8f", 0, 0.2412, 0.5299], ["O", "8g", 0.2453, 0.5199, 0.25]], "relaxed_in": "PBEsol", "starting_structure": "a measured one from the Crystallography Open Database", "before_relaxation": {"space_group": "Cmcm", "cell": {"a": 5.628, "b": 8.612, "c": 6.238}, "sites": [["Li", "4c", 0, 0.3359, 0.25], ["Mg", "4a", 0, 0, 0], ["V", "4c", 0, 0.649, 0.25], ["O", "8f", 0, 0.2416, 0.5314], ["O", "8g", 0.2474, 0.5191, 0.25]]}}, "values": {"volume_Å3_per_atom": 10.71, "density_g_per_cm3": 3.24, "formation_energy_eV_per_atom": -2.563, "band_gap_eV": 3.42, "least_direct_gap_eV": 3.6, "magnetic_order": "none"}, "measured": ["Measured at 293 K: a = 5.628 Å, b = 8.612 Å and c = 6.238 Å (European Journal of Solid State and Inorganic Chemistry 25, 609, 1988; COD 4030193). The relaxed volume is 0.9% smaller. In the measured cell, the relaxed fractional coordinates put every atom within 0.04 Å of its measured place."], "notes_on_the_results": {"notes": ["Relaxed LiMgVO₄: space group Cmcm, 14 atoms in the primitive cell, 10.71 Å³ per atom, 3.24 g/cm³", "Neighbours: Li has 4 O (2 at 1.93 and 2 at 2.08 Å) [LiO₄, with angles of 83, 109 and 129°]. Mg has 6 O (2 at 2.08 and 4 at 2.12 Å) [MgO₆ octahedron, angles 85 to 95°]. V has 4 O (2 at 1.68 and 2 at 1.75 Å) [VO₄ tetrahedron, angles 104 to 111°]. O1 has 1 V at 1.68 Å, 1 Li at 1.93 Å and 1 Mg at 2.08 Å. O2 has 1 V at 1.75 Å, 1 Li at 2.08 Å and 2 Mg at 2.12 Å. The shortest Li–V distance is 2.64 Å, Mg–Mg 3.11 Å, Li–Mg 3.29 Å, Mg–V 3.42 Å and V–V 3.99 Å.", "Formation energy: −2.563 eV per atom, from bcc Li (space group Im-3m), hcp Mg (space group P6_3/mmc), bcc V (space group Im-3m) and O₂ molecules.", "Magnetism: no moments survive from a start with parallel spins.", "Band gap (PBEsol): 3.42 eV, indirect, from the zone-boundary point k = (0, 1, 0) to Γ. The least direct gap is 3.60 eV, at the zone-boundary point k = (0, 1, 0). Here k is in the reciprocal axes of the conventional cell."]}, "run_times": {"this_calculation": ["PBEsol single point, 2 runs (14 atoms): 6 s (60 k-points, spin-polarised) and 9 s (288 k-points) on 4 vCPUs (AMD EPYC).", "PBEsol relaxation (14 atoms, 60 k-points, 6 steps): 7 s on 4 vCPUs (AMD EPYC).", "PBEsol single point with band energies, 2 runs (14 atoms, 60 k-points): 4 s (bands at 8 k-points) and 6 s (bands at 91 k-points) on 4 vCPUs (AMD EPYC).", "Together these used 2.1 vCPU-minutes."]}}